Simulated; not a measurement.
{"formula": "NiO", "space_group": "Fm-3m", "property": "relaxed structure and ground state", "method": {"name": "vdW-DF3-opt2", "program": "VASP 6.6.1", "in_general": "The crystal is relaxed with density functional theory in VASP, a plane-wave PAW code, using vdW-DF3-opt2, a nonlocal van der Waals functional, with spin. DFT starts from a learned potential's guess (PET-MAD or PET-OMat) where that lies near the starting structure, and from the starting structure too where the guess goes far. A few collinear magnetic orders are tried wherever a moment survives, and the relaxation keeps the starting symmetry unless such an order lowers it. All this is at 0 K, for perfectly ordered crystals, without zero-point energy, spin–orbit coupling or a Hubbard U. VASP gives the energies, forces and stresses, and our own optimiser moves the atoms and the cell, with the stress corrected for the finite cutoff.", "caveats": ["This functional's exchange is a GGA's, which makes a magnetic insulator's gap far too narrow, or closes it. In our test rev-vdW-DF2 gave NiCl₂ 1.0 eV, where HSE06 gave 4.2."]}, "notes": ["This functional's exchange is a GGA's, which makes a magnetic insulator's gap far too narrow, or closes it. In our test rev-vdW-DF2 gave NiCl₂ 1.0 eV, where HSE06 gave 4.2."], "structure": {"cell": {"a": 4.156}, "sites": [["Ni", "4a", 0, 0, 0], ["O", "4b", 0.5, 0.5, 0.5]], "relaxed_in": "vdW-DF3-opt2", "starting_structure": "a measured one from the Crystallography Open Database", "before_relaxation": {"space_group": "Fm-3m", "cell": {"a": 4.177}, "sites": [["Ni", "4a", 0, 0, 0], ["O", "4b", 0.5, 0.5, 0.5]]}}, "values": {"volume_Å3_per_atom": 8.97, "density_g_per_cm3": 6.91, "formation_energy_eV_per_atom": -0.77, "band_gap_eV": 0.78, "least_direct_gap_eV": 1.0, "magnetic_order": "antiferromagnetic", "net_spin_moment_μB_per_formula_unit": 0.0, "largest_atomic_spin_moment_μB": 1.31}, "measured": ["Measured at an unlisted temperature: a = 4.177 Å (Malingowski et al., Inorganic Chemistry, 2012; COD 4329325). The relaxed volume is 1.5% smaller."], "notes_on_the_results": {"notes": ["Relaxed NiO: space group Fm-3m, 2 atoms in the primitive cell, 8.97 Å³ per atom, 6.91 g/cm³", "Neighbours: Ni has 6 O at 2.08 Å [NiO₆ octahedron]. O has 6 Ni at 2.08 Å. The shortest Ni–Ni distance is 2.94 Å.", "Formation energy: −0.770 eV per atom, from ferromagnetic fcc Ni (space group Fm-3m) and O₂ molecules.", "Magnetism: antiferromagnetic, with no net moment. Spins are opposed in half of the Ni–Ni pairs at 2.94 Å and in all at 4.16 Å. The spins form alternating (111) layers, 2.4 Å apart. The pairs that O bridges at over 140° are Ni–O–Ni at 4.16 Å (180°), all opposed. The moments within atomic spheres, whose radii are about 0.4 of each atom's shortest bond and so grow with it, are Ni ±1.31 μB.", "This is the lowest state found from six collinear starts. On the structure relaxed from parallel spins, rougher runs with fewer k-points give the states these energies in meV per Ni, by the share of Ni–Ni pairs that are opposed: this order (half at 2.94 Å and all at 4.16 Å), −273; 1/3 at 2.94 Å and 1/3 at 4.16 Å, −81; 2/3 at 2.94 Å and 1/3 at 4.16 Å, −58; parallel, 0. With each relaxed and with the full k-points, this state lies 264 meV per Ni below parallel spins. The list leaves out further states, from +28 up. In the list, the states at −81, −58 and 0 are metals.", "This order strains the crystal by up to 0.5%, which is averaged out in the structure above.", "Band gap (vdW-DF3-opt2): 0.78 eV, indirect. The least direct gap is 1.00 eV. That is in the zone of the magnetic cell, which is twice as large as the crystal's primitive cell and folds its bands."]}, "run_times": {"this_calculation": ["VASP, vdW-DF3-opt2 single point, 10 runs: from 9 s (2 atoms, 9×9×9 k-mesh, light settings) to 81 s (2 atoms, 9×9×9 k-mesh, spin-polarised, light settings) on 16 vCPUs, summing to 7.0 min.", "The learned potential PET-OMat, finite-difference Hessian to precondition DFT's relaxation, 4 runs: from 5 s (2 atoms) to 14 s (4 atoms) on 4 vCPUs, summing to 34 s.", "VASP, vdW-DF3-opt2 relaxation, 4 runs (spin-polarised, 3 steps): from 66 s (2 atoms, 18×18×18 k-mesh) to 2.9 min (4 atoms, 500 k-points) on 16 vCPUs, summing to 7.1 min.", "VASP, vdW-DF3-opt2 single point with band energies (4 atoms, 500 k-points, bands at 347 k-points, spin-polarised): 85 s on 16 vCPUs (AMD EPYC).", "Together these used 4.2 vCPU-hours."]}}